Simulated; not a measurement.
{"formula": "Pu2Rh3As", "space_group": "R-3m", "property": "electric field gradients and quadrupole couplings", "method": {"name": "r²SCAN", "program": "dft", "known_error": "In our tests on 74 crystals, none a known magnet or with a U, 83 quadrupole couplings lay typically 10% from the measured ones, but small ones can be far off, and in four salts with nearly degenerate d orbitals Fe's Mössbauer splittings were mostly 1.6 to 3 times too large."}, "notes": ["The gradients are for atoms at rest. Vzz is the tensor's principal value of largest size. A coupling is the size of eQVzz/h, for the isotope's tabulated quadrupole moment Q (Stone, IAEA, INDC(NDS)-0833, 2021).", "Spin–orbit coupling is left out, which can move the gradients at and beside Pu. In our tests it moved some heavy elements' by next to nothing, and Bi's in Bi₂Se₃ by over half.", "The remaining notes are on the crystal's structure and ground state.", "A partly filled 5f shell has several states in r²SCAN, and a calculation can end in one that is up to 0.1 eV per atom above the lowest, with another gap and another ranking of the magnetic orders. In our tests, r²SCAN's volumes for metals with moments on plutonium ran from 6% too small to 10% too large.", "The ground state's moments on plutonium are the spins alone, without the orbital moments that spin–orbit coupling brings. The real moments on plutonium, and their order, may be quite different, and in many such metals they vanish.", "DFT can miss strong correlation in the 5f bands of plutonium, so the real states at the Fermi level may be quite different.", "r²SCAN can give a metal moments that are too large, or that the real one lacks, and can choose the wrong order."], "caution": "Some of these results are doubtful; see the notes after them.", "structure": {"cell": {"a": 5.597, "c": 11.702}, "sites": [["Pu", "6c", 0, 0, 0.3803], ["Rh", "9d", 0.5, 0, 0.5], ["As", "3a", 0, 0, 0]], "relaxed_in": "r²SCAN", "starting_structure": "a calculated one from the Alexandria database"}, "values": {"sites": {"Pu": {"Vzz_1e21_V_per_m2": null}, "Rh": {"Vzz_1e21_V_per_m2": 4.92, "asymmetry": 0.42}, "As": {"Vzz_1e21_V_per_m2": 0.81, "asymmetry": 0.57, "Vzz_axis": "at 81° to its shortest bond (to Rh)", "isotope": "75As", "quadrupole_coupling_size_MHz": 6.12, "highest_NQR_line_MHz": 3.22}}}, "ground_state": {"method": "r²SCAN", "program": "dft", "energy_above_hull_meV_per_atom": 15, "magnetic_order": "antiferromagnetic"}, "notes_on_the_results": {"notes": ["In 10²¹ V/m², Vzz comes out as +14.9 (asymmetry 0.17) at Pu. That isn't given as a value, since the f shell may be partly filled, and this calculation can't be relied on for which of its orbitals are filled.", "By Löwdin's projections, As's p orbital along the axis of Vzz holds 1.14 electrons, and the two across it 1.14 each on average. These counts move charge from anions to cations, so they compare only between sites with like neighbours, and to about 0.03 electron. In our tests an imbalance of under 0.2 electron followed the gradient poorly.", "At Rh, a coarser mesh of k-points may change the gradient by up to a quarter, or by 0.04 × 10²¹ V/m² where it is small.", "The gradients are those of the magnetic state, whose order, uneven filling of the orbitals or slight distortion can give a site a gradient or an asymmetry that the structure's symmetry forbids. Where it makes a site's atoms differ, the largest is given. Vzz runs from +4.51 to +4.92 at Rh. An NQR line leaves out the hyperfine field of that order, which would split it.", "The remaining notes are on the crystal's structure and ground state.", "In its magnetic order, a distortion strains the crystal by up to 0.6% and shifts atoms by up to 0.02 Å, which is averaged out in the structure that is given."]}, "run_times": {"this_property": ["r²SCAN single point with electric field gradients, 2 runs (12 atoms, spin-polarised): 3.0 min (420 k-points) and 8.7 min (840 k-points) on 16 vCPUs (Intel Xeon).", "r²SCAN single point (12 atoms, 420 k-points, spin-polarised): 3.3 min on 16 vCPUs (Intel Xeon).", "Together these used 4.0 vCPU-hours."]}}